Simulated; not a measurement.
{"formula": "LaZrPd4Al2", "space_group": "P-6m2", "property": "optical response and colour of a metal", "method": {"name": "r²SCAN", "program": "dft", "known_error": "In our tests on 21 metals, its reflectance near 633 nm missed the measured one by 4 percentage points in the median, but by 19 to 28 in copper, TiN and AuAl₂, and in an earlier test by 38 in VN."}, "notes": ["The spectrum is that of independent particles, without local fields or spin–orbit coupling. The free electrons' damping isn't calculated, but taken as 0.1 eV. The transitions between bands are smeared by 0.1 eV, and their lifetimes, which would smooth peaks and dips, are left out.", "A reflectance is a flat surface's at normal incidence, and the colour is that of its mirror reflection in daylight. They and ε are means over polarisations. The film is free-standing and has that mean ε, and the sunlight is AM1.5G. The sphere is far smaller than the wavelength, and a value for a range is a mean over photon energy. The dip is the lowest clear local minimum from 390 to 750 nm, and its place is only rough.", "r²SCAN misplaces the f levels of La, so the transitions from or to them are unreliable.", "The lowest plasmon is taken as the first energy at which ε₁ rises through zero with an ε₂ under 2, or under 5 if that zero is sharp. The strongest peak of energy loss can lie far higher. Over 8 eV ε₁ often grazes zero, so the plasmon can be many eV wide, and another zero could have counted. Its energy hasn't been tested against measurement."], "values": {"unscreened_plasma_energy_of_free_electrons_eV": 4.17, "least_unscreened_plasma_energy_over_polarisations_eV": 2.5, "polarisation_of_plasmon_and_onset": "across c", "lowest_plasmon_eV": 12.77, "interband_onset_eV": null, "reflectance_percent": {"450 nm": 44, "550 nm": 41, "633 nm": 40, "650 nm": 40}, "permittivity_at_633_nm": {"ε1": 1.8, "ε2": 11}, "dip_in_reflectance": {"wavelength_nm": 660, "reflectance_percent": 40}, "interband_ε2": {"0.5 eV": 71, "0.75 eV": 32, "1 eV": 23, "1.25 eV": 16, "1.5 eV": 12, "2 eV": 11, "3 eV": 13, "5 eV": 9.3}, "colour_CIELAB": {"L*": 70, "a*": 0, "b*": -3, "C*": 3}, "sunlight_absorbed_by_an_opaque_piece_percent": 43, "daylight_through_a_10_nm_film_percent": 36, "width_of_hyperbolic_range_eV": 0.0, "absorption_of_a_small_sphere_in_water_um2_per_um3": {"400 to 700 nm": 17, "700 to 1350 nm": 8.9}, "mean_interband_ε2_from_800_to_2500_nm": 27}, "structure": {"cell": {"a": 4.361, "c": 9.151}, "sites": [["La", "1a", 0, 0, 0], ["Zr", "1d", "1/3", "2/3", 0.5], ["Pd", "2g", 0, 0, 0.3453], ["Pd", "2h", "1/3", "2/3", 0.1939], ["Al", "2i", "2/3", "1/3", 0.28]], "relaxed_in": "r²SCAN", "starting_structure": "a calculated one from the Open Quantum Materials Database"}, "ground_state": {"method": "r²SCAN", "program": "dft", "energy_above_hull_meV_per_atom": 28, "magnetic_order": "none"}, "notes_on_the_results": {"notes": ["The free electrons' plasma energy is 4.17 eV (4.8 across c and 2.5 along c). The plasmon is given for light polarised across c, where the crystal conducts best. That polarisation's ε₁ first rises through zero at 1.81 eV, but with an ε₂ of 6.9 that is too damped to count as a plasmon. The lowest zero that is sharp, or has little loss, is the plasmon at 12.77 eV.", "Up to 8 eV, the mean ε₂ of the transitions between bands has local peaks of 14 at 2.8 eV and 9.3 at 5.0 eV. For light polarised across c, the ε₂ of the transitions between bands is already over 1 at 0.3 eV, the lowest energy that is looked at, so no onset is given. A clear window, in which it stays under 1 just above the plasmon, is looked for only where the plasmon lies under 5 eV.", "At 633 nm, by axis, ε is 2.3 + 8.7i across c and 0.67 + 16i along c. Depending on the polarisation, it reflects 36% across c and 49% along c, a contrast of 14 points by the unrounded values.", "Between 0.5 and 5 eV, a small sphere of it in water absorbs with its most prominent peak at 4.48 eV, where its cross-section for each volume is 55 μm² per μm³ and ε is −0.22 + 6.5i. The sphere's plasmon needs ε₁ near −3.5 and a small ε₂.", "From 2.93 eV to 3.38 eV, ε₁ is negative for one polarisation and positive for another, and that is the widest of several such stretches. But to count as hyperbolic it has to be larger in size than ε₂ in both, and no such range is 0.05 eV wide. Within that stretch it comes nearest at 3.16 eV, where ε is 2.5 + 13i across c and −1.0 + 13i along c."]}, "run_times": {"this_property": ["r²SCAN single point with independent-particle optics (8 atoms, 500 k-points, 134 bands, k·p interpolation between the k-points): 89 s on 4 vCPUs (AMD EPYC)."]}}